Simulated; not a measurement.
{"title": "Surface group's replacement, on AlN(10-10), with one NH₂ on each top Al and one H on each top N: HCOOH replaces a surface NH₂ with O₂CH, releasing NH₃", "sort": "surface group's replacement", "process": "Steps of this sort occur in a surface's treatment before or during atomic layer deposition. These molecules and this surface are one of many combinations that were calculated for comparison, and need not be a working process.", "equation": "NH₂* + HCOOH → O₂CH* + NH₃", "notation": "A star marks what is bound to the surface.", "surface": "AlN(10-10), with one NH₂ on each top Al and one H on each top N", "molecules": ["HCOOH, formic acid", "NH₃, ammonia"], "series": [{"series": "on several surfaces: HCOOH replaces a surface NH₂ with O₂CH, releasing NH₃", "what_changes": "the surface", "here": "AlN(10-10), with one NH₂ on each top Al and one H on each top N"}, {"series": "on AlN(10-10), with one NH₂ on each top Al and one H on each top N: HY replaces a surface NH₂ with Y, releasing NH₃", "what_changes": "the molecule HY", "here": "HCOOH"}], "method": {"slab": "The slab was cut from the bulk crystal, with 4 bilayers and the same ending on its back. That and the lowest 2 bilayers are held. The best arrangements from annealing with the learned potential PET-MAD-S were at most 0.01 eV lower in DFT. The cell has r²SCAN+rVV10's own lattice constants. For this record DFT relaxed all but the 72 held atoms of the slab's 144 (Al₄₈N₆₀H₃₆), in a periodic cell of 10.56 by 9.95 Å at 118° (0.93 nm²) that is 30 Å high. Any DFT that went into making the slab beforehand, as for its lattice constants, was done in our DFT code, another plane-wave PAW code.", "dft": "Plane-wave PAW DFT in VASP 6.6.1, with a cutoff of 500 eV, the Γ point alone, Gaussian smearing of 0.01 eV and a dipole correction. Each gas is one molecule in a box, at the same cutoff. The PAW datasets are VASP's Al, C_GW_new, H_GW, N_GW_new and O_GW_new, whose projectors are applied in real space on slabs. Structures were converged on r²SCAN+rVV10's own forces, to 0.03 eV/Å unless a doubt says otherwise, by our optimiser, in which a learned potential only chooses the next point. Each energy is then a single point from a fresh start, with its total moment held at a whole number. Where a closed shell on a slab had orbitals that polarise easily, or a narrow gap, a start with opposed moments was tried too, and a triplet if that won, if the gap was narrow or, in r²SCAN+rVV10, if one atom had filled and empty levels close together. A molecule with a small gap was tried at other total moments. Other methods began from r²SCAN+rVV10's moments, and on a slab kept an open shell's total. The lowest state is given, and that search can miss a lower one. The values in HSE06-D3(BJ), rev-vdW-DF2 and RPBE are such single points on r²SCAN+rVV10's structures, and not those methods' own minima or saddles. RPBE has no dispersion term, so can put a state that dispersion binds, as it does a large adsorbed molecule, far too high. Short launches in RPBE start each run, seed its spins, and print the charges of r²SCAN+rVV10's orbitals, which they then hold still. Their energies and forces, of which VASP can warn, aren't used.", "search": "Paths were searched with the potential PET-MAD (PET-MAD-S 1.6, learned from r²SCAN without spin), with D3(BJ) added. From 2 choices of reacting atoms it relaxed 224 poses with the bonds half made, tried to climb from 32 of them to saddles, and drove the bonds from 20 other starts, and found 8 paths, repeats included. The choices were of these sorts: in place of an NH₂ bonded to one Al, with the molecule's hydrogen going straight to the NH₂; in place of an NH₂ bonded to one Al, with the acid's other oxygen binding. A second learned potential made 163 further searches for saddles and relaxed 200 poses of the adsorbed gas. 2 of the lowest paths were then tried in DFT. The record gives one that runs downhill from the gas if there is one, and otherwise the lowest, preferring those without side reactions. Each saddle has a negative curvature in DFT, and was followed down on both sides. A lower path, or another reaction altogether, may exist. Any barrier between the gas and the path's start wasn't searched for in DFT.", "zero_point_terms": "They are harmonic, from the vibrations of 13 atoms at and around the reacting bonds, with all the others held. Each is for r²SCAN+rVV10's own states, and needn't suit a method whose value is between others. DFT's are from central differences of 0.03 Å, which soften the turning of an X–H, so that a free H₂'s or HF's reads up to about 200i cm⁻¹. "}, "known_errors": ["This sort of step hasn't been checked against measurements. Where 17 of our saddles' energies from the gas were set against experiments, mostly for small molecules on silicon and metals, r²SCAN+rVV10 was off by 0.38 eV on average (70% of their mean size), and too low in 16. On the same structures the error was 0.30 eV (55%) in rev-vdW-DF2, 0.28 eV (51%) in RPBE. These checks, and any counts of repeated searches, are from calculations in our DFT code, another code. On our DFT code's structures for 81 cases, VASP's barriers and energies differed from that code's by a mean 0.016 eV in r²SCAN+rVV10 (1.4% of their mean size), by 0.009 eV or less in HSE06-D3(BJ) and RPBE (under 1%), and by 0.031 eV in rev-vdW-DF2 (3%). In the 38 quickest of 64 cases that were repeated whole, r²SCAN+rVV10's values differed by a median 0.013 eV (1%). But three of those searches ended with another path or site, and had values up to fourfold, or 1.5 eV, apart.", "In 97 random steps of this kind, searched with one potential, a second search with twice the tries found a path more than 0.1 eV lower, or one with no barrier, in 16, where barriers averaged 0.9 eV. Three slower ones hadn't ended, and neither search can find a mechanism that wasn't among its routes.", "In our DFT code, a finer k-mesh moved barriers and reaction energies by under 0.01 eV on average (under 1%), and by 0.17 eV at most.", "Energies are electronic ones, extrapolated to no smearing, with no zero-point, thermal or entropy terms and no spin–orbit coupling. They hold for this slab and coverage, and the slab's size wasn't varied for this case."], "doubts": ["Some of these results are doubtful; see the notes after them."], "reacting_bonds": {"site_and_mechanism": "in place of an NH₂ bonded to one Al, with the acid's other oxygen binding", "bonds_to_form": ["H148–N103", "Al87–O147"], "bonds_to_break": ["O145–H148"], "bonds_free_to_break_or_stay": ["Al87–N103"]}, "outcome": "One saddle was found on the path.", "values": [{"quantity": "barrier, for a later part of the step", "definition": "The energy of the saddle less that of the path's start.", "eV": {"r²SCAN+rVV10": 0.61, "HSE06-D3(BJ)": 0.64, "rev-vdW-DF2": 0.6, "RPBE": 0.85}, "agreement": "The slab's 3 methods with dispersion span 0.04 eV, or 7% of r²SCAN+rVV10's value.", "zero_point_term_to_add_eV": {"r²SCAN+rVV10": 0.03}}, {"quantity": "saddle's energy from the gas, for a later part of the step", "definition": "The energy of the saddle less that of the reactants apart. It's negative where the saddle lies below the gas's level.", "eV": {"r²SCAN+rVV10": -0.48, "HSE06-D3(BJ)": -0.39, "rev-vdW-DF2": -0.36, "RPBE": 0.59}, "agreement": "The slab's 3 methods with dispersion agree on the sign, and span 0.12 eV, or 25% of r²SCAN+rVV10's value. RPBE, without dispersion, has the opposite sign to r²SCAN+rVV10.", "zero_point_term_to_add_eV": {"r²SCAN+rVV10": 0.08}}, {"quantity": "reverse barrier, for a part of the step", "definition": "The energy of the saddle less that of the path's end.", "eV": {"r²SCAN+rVV10": 0.07, "HSE06-D3(BJ)": 0.05, "rev-vdW-DF2": 0.05, "RPBE": -0.02}, "agreement": "The slab's 3 methods with dispersion span 0.02 eV.", "zero_point_term_to_add_eV": {"r²SCAN+rVV10": -0.02}}, {"quantity": "reaction energy", "definition": "The energy of the products apart less that of the reactants apart. It's negative where the step releases energy. The surface after was relaxed from this path's end, and may not be in its lowest form.", "eV": {"r²SCAN+rVV10": -0.87, "HSE06-D3(BJ)": -0.84, "rev-vdW-DF2": -0.8, "RPBE": -0.64}, "agreement": "The slab's 3 methods with dispersion agree on the sign, and span 0.07 eV, or 8% of r²SCAN+rVV10's value. RPBE, without dispersion, has the same sign as r²SCAN+rVV10.", "zero_point_term_to_add_eV": {"r²SCAN+rVV10": -0.04}}, {"quantity": "reaction energy to the lowest product found", "definition": "The same equation's energy, to the lowest product of a separate search over sites and conformers, which a learned potential proposed and DFT relaxed. No path to that product was calculated. This case's series take this value. Its route or site, before it relaxed: in place of an NH₂ bonded to one Al, with the molecule's hydrogen going straight to the NH₂. In it Al87 is bonded to O145, N83, N81 and N93; O145 is bonded to C146 and Al87.", "eV": {"r²SCAN+rVV10": -0.97, "HSE06-D3(BJ)": -0.92, "rev-vdW-DF2": -0.89, "RPBE": -0.7}, "agreement": "The slab's 3 methods with dispersion agree on the sign, and span 0.08 eV, or 8% of r²SCAN+rVV10's value. RPBE, without dispersion, has the same sign as r²SCAN+rVV10."}, {"quantity": "reaction energy before anything leaves", "definition": "The energy of the path's end less that of the reactants apart.", "eV": {"r²SCAN+rVV10": -0.54, "HSE06-D3(BJ)": -0.44, "rev-vdW-DF2": -0.41, "RPBE": 0.61}, "agreement": "The slab's 3 methods with dispersion agree on the sign, and span 0.13 eV, or 24% of r²SCAN+rVV10's value. RPBE, without dispersion, has the opposite sign to r²SCAN+rVV10.", "zero_point_term_to_add_eV": {"r²SCAN+rVV10": 0.1}}, {"quantity": "desorption energy of what leaves", "definition": "The energy of the products apart less that of the path's end. It includes the surface's relaxation afterwards, and no barrier to it was searched for.", "eV": {"r²SCAN+rVV10": -0.33, "HSE06-D3(BJ)": -0.4, "rev-vdW-DF2": -0.4, "RPBE": -1.25}, "agreement": "The slab's 3 methods with dispersion agree on the sign, and span 0.07 eV, or 21% of r²SCAN+rVV10's value. RPBE, without dispersion, has the same sign as r²SCAN+rVV10.", "zero_point_term_to_add_eV": {"r²SCAN+rVV10": -0.14}}], "rate_constants": {"about": "log₁₀ of rates in s⁻¹ over one saddle at one site, by harmonic transition-state theory. Each takes its method's energies, and r²SCAN+rVV10's quantum vibrations of the atoms that the zero-point terms cover, with those under 50 cm⁻¹ raised to that. The spread is that of the methods with dispersion. It isn't the whole error, since tunnelling, other paths, anharmonic motion and the other atoms' entropy are left out. None is given where a barrier is too low for the theory, or from a molecule that the method binds by under 3kT. They haven't been checked against measurements, and aren't rates of growth or etching.", "tables": [{"of": "From the gas over the saddle. It's for a free site and an ideal gas at 1 Torr, and holds while adsorbed molecules mostly desorb again. None is given where they would mostly fill the site. That saddle is only a later part's, and an earlier one may lie higher.", "rates": [{"celsius": 200, "log10_per_second": {"r²SCAN+rVV10": 4.2, "HSE06-D3(BJ)": 3.3, "rev-vdW-DF2": 3.0, "RPBE": -7.1}, "spread_in_decades": 1.2}, {"celsius": 300, "log10_per_second": {"r²SCAN+rVV10": 3.5, "HSE06-D3(BJ)": 2.8, "rev-vdW-DF2": 2.5, "RPBE": -5.8}, "spread_in_decades": 1.0}, {"celsius": 400, "log10_per_second": {"r²SCAN+rVV10": 3.0, "HSE06-D3(BJ)": 2.4, "rev-vdW-DF2": 2.2, "RPBE": -4.9}, "spread_in_decades": 0.8}]}, {"of": "From the path's start over the saddle. The molecule can desorb instead, so this doesn't rank gases by how readily they react. That saddle is only a later part's, and an earlier one may lie higher.", "rates": [{"celsius": 100, "log10_per_second": {"r²SCAN+rVV10": 3.4, "HSE06-D3(BJ)": 3.0, "rev-vdW-DF2": 3.5, "RPBE": 0.1}, "spread_in_decades": 0.5}, {"celsius": 200, "log10_per_second": {"r²SCAN+rVV10": 5.2, "HSE06-D3(BJ)": 4.9, "rev-vdW-DF2": 5.2, "RPBE": 2.6}, "spread_in_decades": 0.3}, {"celsius": 300, "log10_per_second": {"r²SCAN+rVV10": 6.4, "HSE06-D3(BJ)": 6.1, "rev-vdW-DF2": 6.4, "RPBE": 4.2}, "spread_in_decades": 0.3}, {"celsius": 400, "log10_per_second": {"r²SCAN+rVV10": 7.2, "HSE06-D3(BJ)": 6.9, "rev-vdW-DF2": 7.2, "RPBE": 5.4}, "spread_in_decades": 0.3}]}]}, "notes": ["HSE06-D3(BJ)'s exact exchange is on VASP's coarser grid (PRECFOCK = Fast). "], "states": {"about": "All of these are r²SCAN+rVV10's, unless a key names another method. An atom's number is its place in the cell, and a bonded neighbour is any atom within about 1.3 times the sum of the covalent radii, which at a saddle can be a mere contact. Energies count from the surface before the step, with any arriving gas far away. An imaginary wavenumber is from DFT's curvature along a direction that the optimiser's model gave, so its size is roughly a lower limit. Stiff vibrations are the harmonic ones above 1300 cm⁻¹, of the atoms around the reacting bonds alone. A slab's gap and edges are those of the whole thin slab at its k-points, surface states and underside included, so they aren't the material's own. Where a molecule has no bound empty level, its LUMO is a state of its box. The dipole is the whole cell's, and is positive where its positive end is on top. Bader's charges are from VASP's smooth valence density, in basins that critic2 found, and in tests lay up to 0.23 e from those of our DFT code (about 6% of Si's, and 10% of H's). ", "in_order": [{"state": "the surface before the step", "is": "a minimum", "lengths_Å": {"Al87–N103": 1.83}, "stiff_vibrations_per_cm": [1569, 3299, 3454, 3557], "bonded_neighbours_Å": {"Al87": "N103 1.83, N83 1.89, N93 1.90, N81 1.90", "N103": "H105 1.01, H104 1.02, Al87 1.83"}, "bader_charges_e": {"Al87": 2.42, "N103": -1.62}, "gap_eV": {"r²SCAN+rVV10": 4.14, "HSE06-D3(BJ)": 4.92}, "band_edges_from_the_vacuum_eV": {"r²SCAN+rVV10": {"highest_filled": -5.28, "lowest_empty": -1.14}, "HSE06-D3(BJ)": {"highest_filled": -5.92, "lowest_empty": -1.0}}, "dipole_e_Å": 0.0}, {"state": "the arriving gas", "is": "a molecule of CH₂O₂", "lengths_Å": {"O145–H148": 0.97}, "stiff_vibrations_per_cm": [1392, 1813, 3029, 3675], "bonded_neighbours_Å": {"O145": "H148 0.97, C146 1.34", "O147": "C146 1.20", "H148": "O145 0.97"}, "bader_charges_e": {"O145": -1.19, "O147": -1.2, "H148": 0.64}, "homo_lumo_gap_eV": {"r²SCAN+rVV10": 6.05, "HSE06-D3(BJ)": 7.46}}, {"state": "the path's start", "is": "a minimum", "energy_eV": -1.08, "lengths_Å": {"H148–N103": 1.07, "Al87–O147": 3.83, "O145–H148": 1.61, "Al87–N103": 1.91}, "bonded_neighbours_Å": {"Al87": "N81 1.86, N83 1.87, N93 1.88, N103 1.91", "N103": "H105 1.02, H104 1.03, H148 1.07, Al87 1.91", "O145": "C146 1.26", "O147": "C146 1.25", "H148": "N103 1.07"}, "bader_charges_e": {"Al87": 2.41, "N103": -1.58, "O145": -1.27, "O147": -1.29, "H148": 0.55, "sum over the atoms from the gas": -0.28}, "gap_eV": {"r²SCAN+rVV10": 3.76, "HSE06-D3(BJ)": 4.51}, "dipole_e_Å": -0.44}, {"state": "the saddle", "is": "a saddle", "energy_eV": -0.48, "lengths_Å": {"H148–N103": 1.04, "Al87–O147": 2.5, "O145–H148": 1.83, "Al87–N103": 1.97}, "angles_deg": {"O145–H148–N103": 157, "Al87–N103–H148": 103, "N103–Al87–O147": 68}, "bonded_neighbours_Å": {"Al87": "N83 1.87, N93 1.89, N81 1.91, N103 1.97", "N103": "H104 1.02, H105 1.04, H148 1.04, Al87 1.97", "O145": "C146 1.25", "O147": "C146 1.26, Al89 2.34", "H148": "N103 1.04"}, "bader_charges_e": {"Al87": 2.42, "N103": -1.53, "O145": -1.26, "O147": -1.33, "H148": 0.52}, "gap_eV": {"r²SCAN+rVV10": 4.03, "HSE06-D3(BJ)": 4.81}, "dipole_e_Å": -0.09, "other_bonds_since_the_reactants": "Al89–O147 formed"}, {"state": "the path's end", "is": "a minimum", "energy_eV": -0.54, "lengths_Å": {"H148–N103": 1.03, "Al87–O147": 2.11, "O145–H148": 1.96, "Al87–N103": 2.01}, "bonded_neighbours_Å": {"Al87": "N83 1.89, N93 1.91, N81 1.95, N103 2.01, O147 2.11", "N103": "H104 1.02, H148 1.03, H105 1.05, Al87 2.01", "O145": "C146 1.24", "O147": "C146 1.28, Al89 2.10, Al87 2.11", "H148": "N103 1.03"}, "bader_charges_e": {"Al87": 2.44, "N103": -1.49, "O145": -1.24, "O147": -1.39, "H148": 0.5}, "gap_eV": {"r²SCAN+rVV10": 3.99, "HSE06-D3(BJ)": 4.74}, "dipole_e_Å": 0.04, "other_bonds_since_the_reactants": "Al89–O147 formed"}, {"state": "the surface after the step", "is": "a minimum", "lengths_Å": {"Al87–O147": 1.8}, "stiff_vibrations_per_cm": [1397, 1687, 2973, 3360], "bonded_neighbours_Å": {"Al87": "O147 1.80, N83 1.86, N81 1.86, N93 1.88", "O145": "C146 1.22", "O147": "C146 1.31, Al87 1.80"}, "bader_charges_e": {"Al87": 2.43, "O145": -1.23, "O147": -1.39}, "gap_eV": {"r²SCAN+rVV10": 3.98, "HSE06-D3(BJ)": 4.75}, "band_edges_from_the_vacuum_eV": {"r²SCAN+rVV10": {"highest_filled": -5.37, "lowest_empty": -1.39}, "HSE06-D3(BJ)": {"highest_filled": -6.04, "lowest_empty": -1.29}}, "dipole_e_Å": -0.16}, {"state": "the leaving gas", "is": "a molecule of NH₃", "lengths_Å": {"H148–N103": 1.01}, "stiff_vibrations_per_cm": [1662, 1665, 3451, 3571, 3575], "bonded_neighbours_Å": {"N103": "H104 1.01, H105 1.01, H148 1.01", "H148": "N103 1.01"}, "bader_charges_e": {"N103": -1.24, "H148": 0.42}, "homo_lumo_gap_eV": {"r²SCAN+rVV10": 6.21, "HSE06-D3(BJ)": 6.76}}]}, "structures": {"about": "Positions in Å of the reacting groups and the atoms that hold them, with the vacuum along +z. The slab is periodic in its plane, so two bonded atoms may be printed a cell apart. The minima and saddles are r²SCAN+rVV10's.", "the path's start": "N81 -0.51 7.52 16.59; N83 2.24 8.99 16.58; Al87 0.60 8.76 17.44; Al89 3.35 10.20 17.54; N93 -0.29 10.42 17.42; N103 0.83 8.31 19.29; H104 1.83 8.43 19.54; H105 0.47 7.39 19.55; O145 -0.55 10.12 20.69; C146 0.27 11.06 20.89; O147 1.25 11.35 20.18; H148 0.29 9.02 19.87; H149 0.07 11.69 21.79", "the saddle": "N81 -0.50 7.55 16.62; N83 2.24 8.99 16.67; Al87 0.60 8.80 17.56; Al89 3.33 10.22 17.69; N93 -0.34 10.43 17.41; N103 0.53 7.98 19.34; H104 1.45 7.84 19.76; H105 -0.09 7.15 19.43; O145 -0.18 10.39 20.60; C146 0.98 10.73 20.29; O147 1.62 10.28 19.29; H148 0.09 8.72 19.93; H149 1.51 11.48 20.91", "the path's end": "N81 -0.49 7.56 16.64; N83 2.24 8.98 16.66; Al87 0.63 8.82 17.63; Al89 3.31 10.21 17.72; N93 -0.35 10.45 17.41; N103 0.45 7.88 19.39; H104 1.35 7.64 19.81; H105 -0.24 7.09 19.44; O145 0.15 10.48 20.59; C146 1.27 10.63 20.08; O147 1.67 10.01 19.03; H148 0.08 8.62 20.01; H149 2.00 11.33 20.52"}, "notes_on_the_results": {"doubts": ["At the path's start O145–H148 parted already. No saddle was located for that, and one may lie higher.", "What leaves is still bonded at the path's end (Al87–N103), yet its leaving costs little or nothing. The surface's rearrangement afterwards probably hides that cost, so the desorption energy and the largest rise may be far too low.", "One of the potential's lowest adsorbed complexes reacted as DFT relaxed it, by this step or another, so there may be a way with no barrier, or a deeper well before the saddle."]}, "run_times": ["search for the step's paths with the learned potential PET-MAD and D3(BJ) (149 atoms): 10,070 s on 16 vCPUs (AMD EPYC).", "first guesses at the step's saddles with the learned potential PET-MAD and D3(BJ) (149 atoms): 587 s on 16 vCPUs (AMD EPYC).", "searches for saddles and their ends with a learned potential, and not DFT, 3 runs (149 atoms): 38 to 395 s each on one shared H100.", "turning groups about their bonds, with no energies: 4 s on 4 vCPUs (AMD EPYC).", "relaxations with a learned potential, and not DFT, 2 runs (145 to 149 atoms): 51 to 65 s each on one shared H100.", "checks of the proposed structures with the learned potential PET-MAD and D3(BJ), 2 runs (149 atoms): 64 to 388 s each on 8 vCPUs (AMD EPYC).", "r²SCAN+rVV10 relaxation in VASP, with the learned potential PET-MAD choosing the steps, 8 runs (144 to 149 atoms): 231 to 933 s each on 32 vCPUs (AMD EPYC, Intel Xeon).", "r²SCAN+rVV10 single point in VASP, after a rough start in RPBE, 11 runs (144 to 149 atoms): 190 to 667 s each on 32 vCPUs (AMD EPYC, Intel Xeon).", "r²SCAN+rVV10 relaxation of a molecule in VASP, with the learned potential PET-MAD choosing the steps, 2 runs (4 to 5 atoms): 140 to 194 s each on 8 vCPUs (AMD EPYC).", "r²SCAN+rVV10 single point of a molecule in VASP, after a rough start in RPBE, 2 runs (4 to 5 atoms): 113 to 129 s each on 8 vCPUs (AMD EPYC).", "r²SCAN+rVV10 search for saddles and their ends in VASP, with the learned potential PET-MAD choosing the steps (149 atoms): 3,820 s on 32 vCPUs (AMD EPYC).", "search for the lowest product with the learned potential PET-MAD and D3(BJ) (149 atoms): 333 s on 16 vCPUs (Intel Xeon).", "rev-vdW-DF2 single point in VASP, after a rough start in RPBE, 6 runs (144 to 149 atoms): 153 to 438 s each on 16 vCPUs (AMD EPYC, Intel Xeon).", "RPBE single point in VASP, after a rough start in RPBE, 6 runs (144 to 149 atoms): 151 to 406 s each on 16 vCPUs (AMD EPYC, Intel Xeon).", "HSE06-D3(BJ) single point in VASP, after a rough start in RPBE, 6 runs (144 to 149 atoms): 351 to 508 s each on 32 vCPUs (AMD EPYC, Intel Xeon).", "rev-vdW-DF2 single point of a molecule in VASP, after a rough start in RPBE, 2 runs (4 to 5 atoms): 42 to 52 s each on 8 vCPUs (AMD EPYC).", "RPBE single point of a molecule in VASP, after a rough start in RPBE, 2 runs (4 to 5 atoms): 15 to 28 s each on 8 vCPUs (AMD EPYC).", "HSE06-D3(BJ) single point of a molecule in VASP, after a rough start in RPBE, 2 runs (4 to 5 atoms): 35 to 42 s each on 8 vCPUs (AMD EPYC).", "r²SCAN+rVV10 force constants by finite differences in VASP, 5 runs (144 to 149 atoms): 3,063 to 4,566 s each on 32 vCPUs (AMD EPYC, Intel Xeon).", "r²SCAN+rVV10 force constants by finite differences in VASP, 2 runs (4 to 5 atoms): 424 to 828 s each on 8 vCPUs (AMD EPYC)."]}